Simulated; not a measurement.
{"formula": "Ba2ZnO3", "space_group": "C2/c", "property": "point defect", "of": {"defect": "Al on Zn's site"}, "method": {"name": "HSE06 supercell at one k-point, with the atoms held where r²SCAN left them after a search in PBEsol, and corrected for its size", "program": "VASP 6.6.1, with our DFT code for the band gap and the permittivities, and pydefect 0.10.1 for the correction", "known_error": "Twenty donors' levels were 0.13 eV from measured ones on average, but the eight deeper than 0.1 eV were 0.3 off and the worst 1.2."}, "notes": ["Charges from +1 to −1 were calculated, in a supercell of 72 atoms whose images lie 10.5 Å apart. There, at one mean-value k-point, away from Γ, VASP relaxed nine defect structures with PBEsol, and then, with r²SCAN, the best at each charge that the defect held. A relaxation stops, often at its first step in the second functional, once it is predicted to gain under 4 meV more in the first or 8 meV in the second, and that gain is counted. One that runs out of steps may have up to 50 meV left. The size correction (after Kumagai and Oba) uses a static permittivity of 17 to 22 by axis.", "Only the nearest neighbours are listed, so longer bonds may be left out.", "The remaining notes are on the crystal's structure and ground state.", "The gap in r²SCAN is typically 20 to 30% too narrow, by our tests."], "caution": "Some of these results are doubtful; see the notes after them.", "structure": {"cell": {"a": 5.849, "b": 11.374, "c": 12.585, "beta": 93.29}, "sites": [["Ba", "8f", 0.2336, 0.2051, 0.3474], ["Ba", "8f", 0.2409, 0.1037, 0.925], ["Zn", "8f", 0.2294, 0.4983, 0.8362], ["O", "4e", 0, 0.003, 0.25], ["O", "4e", 0, 0.4063, 0.25], ["O", "8f", 0.1818, 0.3297, 0.8669], ["O", "8f", 0.2271, 0.0985, 0.5352]], "relaxed_in": "r²SCAN", "starting_structure": "a measured one from the Crystallography Open Database"}, "values": {"host_band_gap_eV": 4.41, "stable_charges": null, "transition_levels": [{"charges": "+1/-1", "above_valence_band_eV": null, "below_conduction_band_eV": null}]}, "ground_state": {"method": "r²SCAN", "program": "our DFT code", "energy_above_hull_meV_per_atom": 0, "magnetic_order": "none"}, "notes_on_the_results": {"notes": ["VASP then ran HSE06 on two of the defect's structures and on the perfect cell, with the atoms held. Those are the states that were stable in r²SCAN or might become so, and the hybrid hasn't tested any other charge. The valence-band top is the perfect cell's highest level, moved by r²SCAN's step from its k-point to the true top, and the gap of 4.4 eV is HSE06's by our DFT code.", "As the Fermi level rises through the gap, the defect's charge seems to go from +1 to −1. (+1/−1) isn't settled: at a charge of 0, the search for a trapped electron found only one that has at most a quarter of its orbital on any one atom, and whose depth this method can't give. Such a carrier can still be a small polaron that one atom shares with its neighbours. By r²SCAN or r²SCAN+rVV10, with the self-interaction taken out, most that we examined had over two thirds of their orbital on seven atoms. Whatever that state's energy, the charges +1 and −1 cross 4.02 eV above the valence-band top and 0.39 eV below the conduction-band bottom, so the donor level is at least that deep. The charge of −1 may not be stable at all, since the state at a charge of 0 may lie lower.", "Counting from the valence-band top, the study from r²SCAN's energies, in the same gap, has (+1/−1) unsettled at 4.03 eV. Not all of that study's levels are settled.", "At a charge of +1, it has 4 O at 1.78 Å, where Zn had 4 O at 1.97 to 2.00 Å. At a charge of −1, it has 4 O at 1.77 Å, where Zn had 4 O at 1.97 to 2.00 Å, and one O atom has moved 0.9 Å towards the defect's site.", "HSE06 often makes so wide a gap too narrow, by a few tenths of an eV or, in the widest, by over 2 eV, so levels may lie further from one edge or both than is given, and one just inside the true gap may be missed."]}, "run_times": {"this_property": ["Our DFT code, r²SCAN single point (24 atoms, 24 k-points): 13 s on 4 vCPUs (AMD EPYC).", "Our DFT code, HSE06 single point with band energies (24 atoms, 20 k-points, bands at 1 k-point): 2.6 min on 16 vCPUs (AMD EPYC).", "Our DFT code, r²SCAN single point with band energies (24 atoms, 50 k-points, bands at 4 k-points): 10 s on 16 vCPUs (AMD EPYC).", "Our DFT code, r²SCAN DFPT Γ-point phonons, permittivity and Born charges with their ground state (24 atoms, 24 k-points, further k-points of its own for the field's response): 72 s on 16 vCPUs (AMD EPYC).", "pydefect, finite-size charge corrections, 17 runs: 2 to 3 s each on 4 vCPUs, summing to 42 s.", "Its runs, timed or not, include those on the perfect crystal, and the semilocal search for the defect's structures."]}}